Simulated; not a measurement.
{"formula": "Mg2Nb2O7", "space_group": "C2/m", "property": "refractive index and optical absorption", "method": {"name": "r²SCAN by independent particles, moved to HSE06's gap, without excitons, local fields, phonons or spin–orbit coupling", "program": "dft", "known_error": "In our tests on 54 crystals with direct gaps over 1.2 eV, it missed the refractive index measured below the gap by 3% on average, while Abbe numbers were about a quarter too high, and absorption near the edge was often only half the measured."}, "notes": ["The onsets share the error of HSE06's gap. In our tests on 35 oxides of early transition metals to which it gave over 4 eV, HSE06's gap was always wider than the measured one, mostly an edge of absorption, by 1.0 eV on average.", "Coordinates of k are in the reciprocal axes of the conventional cell.", "The remaining notes are on the crystal's structure and ground state.", "In a wide-gap oxide of Ti, V, Nb, Ta, Mo or W, the gap in r²SCAN is typically 0 to 15% below the measured edge of absorption, by our tests."], "structure": {"cell": {"a": 6.596, "b": 8.725, "c": 5.274, "beta": 102.08}, "sites": [["Mg", "4g", 0, 0.3155, 0], ["Nb", "4i", 0.2536, 0, 0.3903], ["O", "2c", 0, 0, 0.5], ["O", "4i", 0.4395, 0, 0.7283], ["O", "8j", 0.2218, 0.1759, 0.1986]], "relaxed_in": "r²SCAN", "starting_structure": "a calculated one from the Alexandria database"}, "values": {"refractive_index_at_long_wavelengths": 1.9, "electronic_permittivity": 3.59, "refractive_index_at_589_nm": 1.93, "refractive_index_at_589_nm_by_polarisation": {"at 32° from a": 1.89, "at 20° from c": 1.93, "along b": 1.98}, "birefringence_at_long_wavelengths": 0.076, "birefringence_at_589_nm": 0.082, "abbe_number": 35, "onset_of_direct_absorption_at_1_per_μm_eV": 5.25, "onset_above_band_gap_eV": 0.27, "onset_of_direct_absorption_at_10_per_μm_eV": 5.55, "direct_absorption_at_589_nm_per_μm": 0, "efficiency_of_an_ideal_solar_cell_0.5_μm_thick_by_direct_absorption_percent": 0.0}, "ground_state": {"method": "r²SCAN", "program": "dft", "energy_above_hull_meV_per_atom": 65, "magnetic_order": "none"}, "notes_on_the_results": {"notes": ["Every transition is moved up by 1.09 eV, which makes the least direct gap 5.14 eV, as in HSE06. The band gap in HSE06 is 4.98 eV, and without phonons nothing is absorbed between the two.", "The transition across r²SCAN's least direct gap, at the zone-boundary point k = (0, 1, 0), is forbidden or nearly so: its Kane energy 2|p|²/m is under 0.01 eV. The first transition at that point whose mean Kane energy is 1 eV or more lies 1.48 eV higher.", "Some polarisation reaches 1 per μm at 5.22 eV, and at 5.52 eV all of them do, a spread of 0.30 eV. The first polarisation lies along b and the last at 22° from a, 90° apart.", "Up to 12 eV, the mean ε₂, smoothed, has peaks of 3.2 at 6.4 eV, 3.2 at 7.1 eV and 5.7 at 9.8 eV.", "The remaining notes are on the crystal's structure and ground state.", "Another structure of this formula, one built by analogy with a form of Mg₂V₂O₇, in space group P-1, lies 20 meV per atom below the crystal."]}, "run_times": {"this_property": ["HSE06 single point with band energies (11 atoms, 36 k-points, bands at 2 k-points): 19 s on 16 vCPUs (AMD EPYC).", "r²SCAN single point with independent-particle optics, 2 runs (11 atoms, 120 k-points): 8 s (1 k-point for the optics, 30 empty bands) and 80 s (43 empty bands) on 4 vCPUs (AMD EPYC).", "Together these used 11 vCPU-minutes."]}}